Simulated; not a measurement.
{"series": "H in the O vacancy + H on a nearby anion → the vacancy + H₂, in a cell of charge +2, at the vacancy that O201 leaves in a stack of amorphous HfO₂ on amorphous Al₂O₃, and in stacks made from the same glass, by the share of Zr among Hf and Zr", "what_changes": "the share of Zr among Hf and Zr, and with it the glass's own bonds and built-in field, as it rearranged when its cations were replaced. So a change between members is partly an accident of this small cell, and needn't have the sign of the mean over a film", "about": "These values are gathered from the members' own records, and the series may have further members that aren't given here. A pair of members is compared in the methods that have both. The methods disagree on it if two put it in opposite orders, each by more than any stated margin, and it's otherwise too close to tell if one is within that margin. Signs are counted likewise. A percentage is null where the mean size is within the margin. Agreement between methods doesn't show that they're right.", "quantities": [{"quantity": "the barrier from the start, in eV", "methods_and_checks": ["Plane-wave PAW DFT, with waves that fade out about a cutoff of 510 eV and end at 561, the one k-point (¼, ¼, ¼) and 0.01 eV of Gaussian smearing. A learned potential proposed each route, and r²SCAN and HSE06 each relaxed its ends and its elastic band, unless a member's note says otherwise. The other hybrids are single points on HSE06's path, and the other functionals on r²SCAN's. Each member has its own lowest route, so the partner atoms can differ, as well as what the series changes. A route has a start and an end. Each is this route's own local minimum, with the reactants or the products side by side, and their lowest form can lie well under it. Against 10 measured activation energies of H₂'s reaction with dangling bonds and of the H's loss, with zero-point terms, HSE06 was 0.35 eV off on average (16% of their size). That missed our marks, but beat predicting no change between like cases. The others' mean misses were: HISS 0.36 eV (17%), r²SCAN 0.39 eV (18%). At the Si and Ge of a channel, its barriers counted from H₂ in the gas were on average 0.33 eV too low (21%), and its energies to free an H atom 0.48 eV too high (18%). Some of the measured barriers count from H₂ dissolved in the oxide, which could move that first error by 0.1 eV (6%) either way. Those are all in Si, SiGe, SiC or SiO₂, and no other material's, passivant's or step's energy was checked."], "members": [{"member": "0%: a vacancy of O, with amorphous HfO₂", "note": "In HSE06 O50 has left its own site at the end, and lies 0.3 Å from the vacancy's. So the vacancy has moved, and the energies that use the end include that move. In r²SCAN another route's start, with the reactants placed otherwise, lies 0.47 eV under this one's, so the barrier from there is that much higher.", "HSE06": 0.11, "HISS": 0.19, "r²SCAN": 0.09}, {"member": "100%: a vacancy of O, with amorphous ZrO₂", "note": "In HSE06 the program warned that an end may lie above its minimum, which would make the barrier from it too low. In HSE06 an atom over 5 Å away moves by over 0.4 Å between the ends, so the energies may include a change in the stack itself. In r²SCAN another route's end, with the products placed otherwise, lies 0.07 eV under this one's, so the barrier from there is that much higher. The two paths differ in whether O86–Al161, O88–Al124, O96–Al146, O100–Al172, Zr2–O100 and O115–Al126 change, so some of the functionals' spread may come from that.", "HSE06": 0.81, "HISS": 0.92, "r²SCAN": 0.81}], "agreement": {"margin": 0.05, "all methods": {"on_each_member's_sign": {"agree": 2, "disagree": 0}, "on_each_pair's_order": {"agree": 1, "disagree": 0}}, "HISS against HSE06": {"on_each_member's_sign": {"agree": 2, "disagree": 0}, "on_each_pair's_order": {"agree": 1, "disagree": 0}, "mean_difference": 0.095, "mean_absolute_difference_as_percent_of_the_mean_size": 20.7, "mean_absolute_difference_in_changes_between_members_as_percent_of_their_mean_size": 4.3}, "r²SCAN against HSE06": {"on_each_member's_sign": {"agree": 2, "disagree": 0}, "on_each_pair's_order": {"agree": 1, "disagree": 0}, "mean_difference": -0.01, "mean_absolute_difference_as_percent_of_the_mean_size": 2.2, "mean_absolute_difference_in_changes_between_members_as_percent_of_their_mean_size": 2.9}}}, {"quantity": "the reverse barrier, in eV", "methods_and_checks": ["Plane-wave PAW DFT, with waves that fade out about a cutoff of 510 eV and end at 561, the one k-point (¼, ¼, ¼) and 0.01 eV of Gaussian smearing. A learned potential proposed each route, and r²SCAN and HSE06 each relaxed its ends and its elastic band, unless a member's note says otherwise. The other hybrids are single points on HSE06's path, and the other functionals on r²SCAN's. Each member has its own lowest route, so the partner atoms can differ, as well as what the series changes. A route has a start and an end. Each is this route's own local minimum, with the reactants or the products side by side, and their lowest form can lie well under it. Against 10 measured activation energies of H₂'s reaction with dangling bonds and of the H's loss, with zero-point terms, HSE06 was 0.35 eV off on average (16% of their size). That missed our marks, but beat predicting no change between like cases. The others' mean misses were: HISS 0.36 eV (17%), r²SCAN 0.39 eV (18%). At the Si and Ge of a channel, its barriers counted from H₂ in the gas were on average 0.33 eV too low (21%), and its energies to free an H atom 0.48 eV too high (18%). Some of the measured barriers count from H₂ dissolved in the oxide, which could move that first error by 0.1 eV (6%) either way. Those are all in Si, SiGe, SiC or SiO₂, and no other material's, passivant's or step's energy was checked."], "members": [{"member": "0%: a vacancy of O, with amorphous HfO₂", "note": "In HSE06 O50 has left its own site at the end, and lies 0.3 Å from the vacancy's. So the vacancy has moved, and the energies that use the end include that move. In r²SCAN another route's start, with the reactants placed otherwise, lies 0.47 eV under this one's, so the barrier from there is that much higher.", "HSE06": 2.09, "HISS": 2.25, "r²SCAN": 2.11}, {"member": "100%: a vacancy of O, with amorphous ZrO₂", "note": "In HSE06 the program warned that an end may lie above its minimum, which would make the barrier from it too low. In HSE06 an atom over 5 Å away moves by over 0.4 Å between the ends, so the energies may include a change in the stack itself. In r²SCAN another route's end, with the products placed otherwise, lies 0.07 eV under this one's, so the barrier from there is that much higher. The two paths differ in whether O86–Al161, O88–Al124, O96–Al146, O100–Al172, Zr2–O100 and O115–Al126 change, so some of the functionals' spread may come from that.", "HSE06": 0.74, "HISS": 0.93, "r²SCAN": 0.63}], "agreement": {"margin": 0.05, "all methods": {"on_each_member's_sign": {"agree": 2, "disagree": 0}, "on_each_pair's_order": {"agree": 1, "disagree": 0}}, "HISS against HSE06": {"on_each_member's_sign": {"agree": 2, "disagree": 0}, "on_each_pair's_order": {"agree": 1, "disagree": 0}, "mean_difference": 0.175, "mean_absolute_difference_as_percent_of_the_mean_size": 12.4, "mean_absolute_difference_in_changes_between_members_as_percent_of_their_mean_size": 2.2}, "r²SCAN against HSE06": {"on_each_member's_sign": {"agree": 2, "disagree": 0}, "on_each_pair's_order": {"agree": 1, "disagree": 0}, "mean_difference": -0.045, "mean_absolute_difference_as_percent_of_the_mean_size": 4.6, "mean_absolute_difference_in_changes_between_members_as_percent_of_their_mean_size": 9.6}}}, {"quantity": "the reaction energy, in eV", "methods_and_checks": ["Plane-wave PAW DFT, with waves that fade out about a cutoff of 510 eV and end at 561, the one k-point (¼, ¼, ¼) and 0.01 eV of Gaussian smearing. A learned potential proposed each route, and r²SCAN and HSE06 each relaxed its ends and its elastic band, unless a member's note says otherwise. The other hybrids are single points on HSE06's path, and the other functionals on r²SCAN's. Each member has its own lowest route, so the partner atoms can differ, as well as what the series changes. A route has a start and an end. Each is this route's own local minimum, with the reactants or the products side by side, and their lowest form can lie well under it. Against 10 measured activation energies of H₂'s reaction with dangling bonds and of the H's loss, with zero-point terms, HSE06 was 0.35 eV off on average (16% of their size). That missed our marks, but beat predicting no change between like cases. The others' mean misses were: HISS 0.36 eV (17%), r²SCAN 0.39 eV (18%). At the Si and Ge of a channel, its barriers counted from H₂ in the gas were on average 0.33 eV too low (21%), and its energies to free an H atom 0.48 eV too high (18%). Some of the measured barriers count from H₂ dissolved in the oxide, which could move that first error by 0.1 eV (6%) either way. Those are all in Si, SiGe, SiC or SiO₂, and no other material's, passivant's or step's energy was checked."], "members": [{"member": "0%: a vacancy of O, with amorphous HfO₂", "note": "In HSE06 O50 has left its own site at the end, and lies 0.3 Å from the vacancy's. So the vacancy has moved, and the energies that use the end include that move. In r²SCAN another route's start, with the reactants placed otherwise, lies 0.47 eV under this one's, so the barrier from there is that much higher.", "HSE06": -1.97, "HISS": -2.06, "r²SCAN": -2.02}, {"member": "100%: a vacancy of O, with amorphous ZrO₂", "note": "In HSE06 the program warned that an end may lie above its minimum, which would make the barrier from it too low. In HSE06 an atom over 5 Å away moves by over 0.4 Å between the ends, so the energies may include a change in the stack itself. In r²SCAN another route's end, with the products placed otherwise, lies 0.07 eV under this one's, so the barrier from there is that much higher. The two paths differ in whether O86–Al161, O88–Al124, O96–Al146, O100–Al172, Zr2–O100 and O115–Al126 change, so some of the functionals' spread may come from that.", "HSE06": 0.07, "HISS": -0.01, "r²SCAN": 0.18}], "agreement": {"margin": 0.05, "all methods": {"on_each_member's_sign": {"agree": 1, "disagree": 0, "too_close_to_tell": 1}, "on_each_pair's_order": {"agree": 1, "disagree": 0}}, "HISS against HSE06": {"on_each_member's_sign": {"agree": 1, "disagree": 0, "too_close_to_tell": 1}, "on_each_pair's_order": {"agree": 1, "disagree": 0}, "mean_difference": -0.085, "mean_absolute_difference_as_percent_of_the_mean_size": 8.3, "mean_absolute_difference_in_changes_between_members_as_percent_of_their_mean_size": 0.5}, "r²SCAN against HSE06": {"on_each_member's_sign": {"agree": 2, "disagree": 0}, "on_each_pair's_order": {"agree": 1, "disagree": 0}, "mean_difference": 0.03, "mean_absolute_difference_as_percent_of_the_mean_size": 7.8, "mean_absolute_difference_in_changes_between_members_as_percent_of_their_mean_size": 7.8}}}]}